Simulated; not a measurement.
{"formula": "NaSi2O4(OH)·H2O", "space_group": "Fdd2", "property": "piezoelectric response", "method": {"name": "r²SCAN, from the Berry phases and stresses of strained cells, the Born charges and the vibrations at Γ, at 0 K", "program": "dft", "known_error": "In our tests of r²SCAN on three crystals like wurtzite, d₃₃ was 2 to 20% from the measured one, and a soft crystal's coefficients, or those whose electrons' and atoms' parts largely cancel, can be much further off."}, "notes": ["The H nuclei's zero-point motion is left out, and can change the response greatly where a hydrogen bond is short or a group of atoms turns easily.", "The coefficients are the independent ones of one domain, in Voigt's notation, with x along a and y in the plane of a and b. e is for a held strain, and d for a free crystal. Both change sign in the inverted crystal.", "The remaining notes are on the crystal's structure and ground state.", "The gap in r²SCAN is typically 20 to 30% too narrow, by our tests."], "structure": {"cell": {"a": 15.946, "b": 18.212, "c": 7.114}, "sites": [["Na", "16b", 0.1103, 0.0119, 0], ["H", "16b", 0.0038, 0.38, 0.6066], ["H", "16b", 0.0159, 0.3866, 0.3888], ["H", "16b", 0.0889, 0.4254, 0.1708], ["Si", "16b", 0.0249, 0.1588, 0.5127], ["Si", "16b", 0.1038, 0.2735, 0.7588], ["O", "16b", 0.0087, 0.4154, 0.5055], ["O", "16b", 0.0147, 0.3139, 0.8096], ["O", "16b", 0.0432, 0.3536, 0.1705], ["O", "16b", 0.0785, 0.0861, 0.4555], ["O", "16b", 0.0918, 0.2247, 0.5682], ["O", "16b", 0.1196, 0.4745, 0.1868]], "relaxed_in": "r²SCAN", "starting_structure": "a measured one from the Crystallography Open Database"}, "values": {"largest_longitudinal_e_C_per_m2": 0.23, "largest_longitudinal_d_pC_per_N": 2.9, "largest_shear_d_pC_per_N": 2.9, "size_of_hydrostatic_d_pC_per_N": 3.3, "largest_longitudinal_g_mV_m_per_N": 68.1, "largest_thickness_coupling_k2_percent": 1.5, "largest_shear_thickness_coupling_k2_percent": 0.5, "largest_clamped_film_e31f_C_per_m2": 0.12, "largest_harvesting_figure_GPa": 0.34, "e_C_per_m2": {"e15": 0.05, "e24": -0.05, "e31": -0.09, "e32": -0.05, "e33": -0.23}, "d_pC_per_N": {"d15": 2.1, "d24": -1.9, "d31": -1.3, "d32": 0.9, "d33": -2.9}, "elastic_constants_GPa": {"C11": 61.5, "C12": 51.8, "C13": 19.4, "C22": 118, "C23": 30.4, "C33": 80.4, "C44": 24.8, "C55": 21.9, "C66": 58.5}}, "ground_state": {"method": "r²SCAN", "program": "dft", "energy_above_hull_meV_per_atom": 0, "magnetic_order": "none"}, "notes_on_the_results": {"notes": ["The longitudinal e is largest in size along c, at −0.23 C/m². Of that, +0.12 comes from the electrons with the atoms held, and −0.35 from the atoms' shifts, to which the vibration at 956 cm⁻¹ (72% O and 22% Si, by kinetic energy) gives −0.20.", "A plate's most nearly longitudinal thickness vibration has a coupling k² of up to 1.5%, with the plate's normal along c. Along it, the static permittivity with the cell held is 4.6, and the stiffness against stretching is 80 GPa. A shear thickness vibration's k² is up to 0.5%, with the normal along (x, y, z) = (0.00, 0.71, 0.70). Its motion is along (x, y, z) = (0.00, −0.58, 0.81), with an e of 0.08 C/m² in size and a stiffness at zero field of 32.7 GPa. The static permittivity along that normal is 5.0.", "In a film that its substrate holds in the plane, the transverse coefficient e₃₁,f, which is the charge on its faces for a stretch in the plane, is up to 0.12 C/m² in size, with the film's normal along (x, y, z) = (0.83, 0.00, 0.56). With that normal, e₃₁,f is −0.12 C/m² for a stretch along (x, y, z) = (−0.56, 0.00, 0.83), against −0.01 for one across that. Of the −0.12, +0.04 comes from the electrons with the atoms held, and −0.16 from the atoms' shifts, to which the vibration at 322 cm⁻¹ (71% O and 22% Si, by kinetic energy) gives −0.08. The harvesting figure e₃₁,f²/ε is up to 0.34 GPa, with the normal along (x, y, z) = (0.82, 0.00, 0.57), where the film's relative permittivity is 4.9.", "In size, the largest longitudinal d is 2.9 pC/N, along c. The largest voltage coefficient g of a plate with electrodes on its faces, which is d over the free crystal's permittivity, both along its normal, is 68.1 mV m/N, along c. The largest shear coefficient of any cut is 2.9 pC/N in size, with the field along (x, y, z) = (0.68, 0.00, 0.73), and the shear in the plane normal to the field. The hydrostatic coefficient, which is the polarisation that an equal pressure on all sides gives, is 3.3 pC/N in size. For a field along the polar axis, in whichever sense gives the larger result, the least of the three principal strain coefficients is −0.9 pC/N."]}, "run_times": {"this_property": ["r²SCAN DFPT Γ-point phonons, permittivity and Born charges with their ground state (48 atoms, 24 k-points, further k-points of its own for the field's response): 4.5 min on 16 vCPUs (Intel Xeon).", "r²SCAN single point with Berry-phase polarisation, 7 runs (48 atoms, 4×4×4 k-mesh): 27 to 47 s each on 16 vCPUs (Intel Xeon), summing to 4.2 min.", "Together these used 2.3 vCPU-hours."]}}